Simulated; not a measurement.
{"title": "CF₂ inserting into the Si–O back bond of (*O)SiF₃, on α-cristobalite SiO₂(101) with 4.9 single silanols per nm² (after 2 HF)", "sort": "insertion into a back bond", "process": "chemical etching, by neutral molecules or atoms in a vacuum, with no ions, light or solvent", "equation": "(*O)SiF₃ + CF₂(g) → SiF₃–CF₂–*O", "notation": "A star marks an atom that is bound to the rest of the solid, a dot a dangling bond, and (g) one molecule or atom in the gas.", "surface": "α-cristobalite SiO₂(101) with 4.9 single silanols per nm². On the reacting Si atom, F took the place of OH. The surface had already been through (*O)₃SiF + HF(g) → (*O)₂SiF₂ + *OH. Then came (*O)₂SiF₂ + HF(g) → (*O)SiF₃ + *OH. Each earlier step gave the lowest such product that a search found, whatever its barrier.", "molecules": ["CF₂, difluorocarbene"], "series": [{"series": "An insertion into one of a surface atom's bonds (the etchant: CF₂; the atom's end groups: F₃; the atom's bonds to the solid: 1; the earlier steps: 2 × HF; the kind of bond: one to the solid)", "what_changes": "the surface and its site", "here": "α-cristobalite SiO₂(101) with 4.9 single silanols per nm²; site 1; (*O)SiF₃; bond to *O (a back bond)"}, {"series": "An insertion into one of a surface atom's bonds (the etchant: CF₂; the surface: α-cristobalite SiO₂(101) with 4.9 single silanols per nm²; the site: 1; the atom's end groups at first: F; the kind of bond: one to the solid; the earlier steps' gas: HF)", "what_changes": "the number of earlier steps on that atom", "here": "2, (*O)SiF₃, bond to *O (a back bond)"}], "method": {"slab": "The slab was cut from the bulk crystal, with two sheets of tetrahedra. Its lowest layers are held at the bulk's places, and their cut bonds are capped with H. Its top was annealed with the learned potential PET-MAD-S 1.6, and r²SCAN+rVV10 then chose among several forms. For this record DFT relaxed all but the 40 held atoms of the slab's 115 (Si₃₂H₁₇O₆₃F₃), in a periodic cell of 12.86 by 12.86 Å at 99° (1.63 nm²) that is 25 Å high. The cell's sides and the held atoms' places were set beforehand, with our DFT code, another plane-wave PAW code.", "dft": "Plane-wave PAW DFT in VASP 6.6.1, with a cutoff of 500 eV, the Γ point alone, Gaussian smearing of 0.01 eV and a dipole correction. Each gas is one molecule in a box, at the same cutoff. The PAW datasets are VASP's C_GW_new, F_GW_new, H_GW, O_GW_new and Si, whose projectors are applied in real space on slabs. Structures were converged on r²SCAN+rVV10's own forces, to 0.03 eV/Å unless a doubt says otherwise, by our optimiser, in which a learned potential only chooses the next point. Each energy is then a single point from a fresh start, with its total moment held at a whole number. Where a closed shell on a slab had orbitals that polarise easily, or a narrow gap, a start with opposed moments was tried too, and a triplet if that won, if the gap was narrow or, in r²SCAN+rVV10, if one atom had filled and empty levels close together. A molecule with a small gap was tried at other total moments. Other methods began from r²SCAN+rVV10's moments, and on a slab kept an open shell's total. The lowest state is given, and that search can miss a lower one. The values in HSE06-D3(BJ), rev-vdW-DF2 and RPBE are such single points on r²SCAN+rVV10's structures, and not those methods' own minima or saddles. RPBE has no dispersion term, so can put a state that dispersion binds, as it does a large adsorbed molecule, far too high. The values on a finer k-mesh are single points on the same structures. Short launches in RPBE start each run, seed its spins, and print the charges of r²SCAN+rVV10's orbitals, which they then hold still. Their energies and forces, of which VASP can warn, aren't used. HSE06's exact exchange is on VASP's coarser grid (PRECFOCK = Fast), which by an estimate puts about 1% of such cases off by 0.02 to 0.05 eV, or over 10% of a small value.", "search": "Paths were searched with the potential PET-MAD (PET-MAD-S 1.6, learned from r²SCAN without spin), with D3(BJ) added. From 1 choice of reacting atoms it relaxed 179 poses with the bonds half made, tried to climb from 28 of them to saddles, and drove the bonds from 16 other starts, and found 16 paths, repeats included. 2 of the lowest paths were then tried in DFT. The record gives one that runs downhill from the gas if there is one, and otherwise the lowest, preferring those without side reactions. Each saddle has a negative curvature in DFT, and was followed down on both sides. A lower path, or another reaction altogether, may exist. Any barrier between the gas and the path's start wasn't searched for in DFT. Beside those counts, a second search from 40 new starts, with another learned potential, offered DFT one further path. The path that is given came from it. The lowest product was also sought by a second search, from new starts.", "clusters": "A value “on a cluster” is the slab's in HSE06-D3(BJ), plus the named method's less HSE06-D3(BJ)'s on CH3F5OSi2, which is cut from each structure around the reacting atoms, with H on its 3 cut bonds. A gas is its own cluster. Those runs are PySCF's, all-electron and scalar-relativistic (X2C), with density fitting and no counterpoise correction. The functionals are in x2c-TZVPPall with added diffuse functions, and the VV10 and rVV10 terms are evaluated on densities that were converged without them. CCSD(T) is on restricted Hartree–Fock orbitals in x2c-TZVPPall, with a frozen core, and without the empty natural orbitals that MP2 and HSE06 hardly fill. MP2 adds those orbitals and the step to x2c-QZVPPall with diffuse functions, without extrapolating. Whatever the cluster leaves out, such as most of a molecule's binding by dispersion, stays the hybrid's. As a test of the cut, the change from r²SCAN+rVV10 to HSE06-D3(BJ) in the barrier differs by 0.05 eV between cluster and slab, or 7% of that value. In six steps of deposition, ωB97M-V's values on a cluster lay a mean 0.07 eV (6%) from its values on the whole slab in our DFT code, mostly binding more, and 0.19 eV (25%) for one adsorption.", "zero_point_terms": "They are harmonic, from the vibrations of 9 atoms at and around the reacting bonds, with all the others held. DFT's are from central differences of 0.03 Å, which soften the turning of an X–H, so that a free H₂'s or HF's reads up to about 200i cm⁻¹. "}, "known_errors": ["Where 17 saddles from the same search were set against experiments, mostly for small molecules on silicon and metals, r²SCAN+rVV10's energy from the gas was off by 0.38 eV on average (70% of their mean size), and too low in 16. Against seven measured activation energies of eliminations from silanes, halodisilanes and germanes in the gas, r²SCAN+rVV10 with zero-point terms was off by 0.18 eV on average (8%), and missed our mark on the changes between like reactions (0.28 eV off, or about 100% of their mean size). On those molecules ωB97M-V (7%) and CCSD(T) (5%) met our marks. These checks, and any counts of repeated searches, are from calculations in our DFT code, another code. The quickest 26 of 28 steps that were searched afresh in both codes had the same sort of outcome, though in one a search found only a part of the path. Their r²SCAN+rVV10 barriers and other energies differed by a mean 0.018 eV (under 2%), and by at most 0.05 eV but for two reaction energies (0.13 and 0.28 eV), whose searches probably found different products. The other 2 weren't compared.", "In a random 44 steps with a whole barrier, a harder search from another seed moved that by a mean 0.04 eV (3%), and lowered no highest saddle by over 0.05 eV, but in two it found only a barrier 0.3 or 0.5 eV (5 or 48%) higher. Of eight with a partial or stray path, it lowered one by 1.05 eV (75% of those barriers' mean). Of 11 with no barrier, it gave a saddle in one. ", "Energies are electronic ones, extrapolated to no smearing, with no zero-point, thermal or entropy terms and no spin–orbit coupling. They hold for this slab and coverage, and the slab's size wasn't varied for this case.", "A surface that earlier steps prepared may not be in its lowest form. "], "reacting_bonds": {"mechanism_searched": "The bond parts, and CF₂ bridges its two atoms.", "site_and_mechanism": "directly", "bonds_to_form": ["Si81–C116", "O85–C116"], "bonds_to_break": ["Si81–O85"]}, "outcome": "One saddle was found on the path.", "values": [{"quantity": "barrier", "definition": "The energy of the saddle less that of the adsorbed complex. The path itself starts 0.24 eV above the latter, and no barrier between those two was calculated.", "eV": {"r²SCAN+rVV10": 0.72, "CCSD(T) on a cluster": 1.21, "HSE06-D3(BJ)": 0.86, "rev-vdW-DF2": 0.7, "RPBE": 1.03, "ωB97M-V on a cluster": 1.07, "r²SCAN+rVV10 on a finer k-mesh": 0.72}, "agreement": "The slab's 3 methods with dispersion span 0.16 eV, or 22% of r²SCAN+rVV10's value.", "zero_point_term_to_add_eV": {"r²SCAN+rVV10": 0.02}}, {"quantity": "saddle's energy from the gas", "definition": "The energy of the saddle less that of the reactants apart. It's negative where the saddle lies below the gas's level.", "eV": {"r²SCAN+rVV10": 0.31, "CCSD(T) on a cluster": 0.87, "HSE06-D3(BJ)": 0.53, "rev-vdW-DF2": 0.36, "RPBE": 1.01, "ωB97M-V on a cluster": 0.74, "r²SCAN+rVV10 on a finer k-mesh": 0.31}, "agreement": "The slab's 3 methods with dispersion agree on the sign, and span 0.22 eV, or 71% of r²SCAN+rVV10's value. RPBE, without dispersion, has the same sign as r²SCAN+rVV10.", "zero_point_term_to_add_eV": {"r²SCAN+rVV10": 0.08}}, {"quantity": "reverse barrier", "definition": "The energy of the saddle less that of the path's end.", "eV": {"r²SCAN+rVV10": 1.2, "CCSD(T) on a cluster": 1.34, "HSE06-D3(BJ)": 1.36, "rev-vdW-DF2": 1.21, "RPBE": 1.38, "ωB97M-V on a cluster": 1.31, "r²SCAN+rVV10 on a finer k-mesh": 1.2}, "agreement": "The slab's 3 methods with dispersion span 0.16 eV, or 13% of r²SCAN+rVV10's value.", "zero_point_term_to_add_eV": {"r²SCAN+rVV10": -0.03}}, {"quantity": "adsorption energy", "definition": "The energy of the adsorbed complex less that of the reactants apart. It's negative where the gas binds, before it reacts. Only places near the reacting sites were searched.", "eV": {"r²SCAN+rVV10": -0.41, "CCSD(T) on a cluster": -0.33, "HSE06-D3(BJ)": -0.34, "rev-vdW-DF2": -0.34, "RPBE": -0.02, "ωB97M-V on a cluster": -0.33, "r²SCAN+rVV10 on a finer k-mesh": -0.41}, "agreement": "The slab's 3 methods with dispersion agree on the sign, and span 0.07 eV, or 17% of r²SCAN+rVV10's value.", "zero_point_term_to_add_eV": {"r²SCAN+rVV10": 0.06}}, {"quantity": "reaction energy", "definition": "The energy of the path's end less that of the reactants apart. It's negative where the step releases energy. The product is the minimum in which this path ends, and may not be the lowest.", "eV": {"r²SCAN+rVV10": -0.89, "CCSD(T) on a cluster": -0.47, "HSE06-D3(BJ)": -0.83, "rev-vdW-DF2": -0.85, "RPBE": -0.37, "ωB97M-V on a cluster": -0.57, "r²SCAN+rVV10 on a finer k-mesh": -0.89}, "agreement": "The slab's 3 methods with dispersion agree on the sign, and span 0.06 eV, or 7% of r²SCAN+rVV10's value. RPBE, without dispersion, has the same sign as r²SCAN+rVV10.", "zero_point_term_to_add_eV": {"r²SCAN+rVV10": 0.11}}, {"quantity": "reaction energy to the lowest product found", "definition": "The same equation's energy, to the lowest product of a separate search over sites and conformers, which a learned potential proposed and DFT relaxed. No path to that product was calculated. This case's series take this value. Its route or site: directly. In it Si81 is bonded to F112, F111, F114 and C116; O85 is bonded to C116 and Si61; C116 is bonded to O85, F117, F118 and Si81.", "eV": {"r²SCAN+rVV10": -1.07, "HSE06-D3(BJ)": -1.0, "rev-vdW-DF2": -1.04, "RPBE": -0.53, "r²SCAN+rVV10 on a finer k-mesh": -1.07}, "agreement": "The slab's 3 methods with dispersion agree on the sign, and span 0.07 eV, or 7% of r²SCAN+rVV10's value. RPBE, without dispersion, has the same sign as r²SCAN+rVV10."}], "rate_constants": {"about": "log₁₀ of rates in s⁻¹ over one saddle at one site, by harmonic transition-state theory. Each takes its method's energies, and r²SCAN+rVV10's quantum vibrations of the atoms that the zero-point terms cover, with those under 50 cm⁻¹ raised to that. The spread is that of the methods with dispersion. It isn't the whole error, since tunnelling, other paths, anharmonic motion and the other atoms' entropy are left out. None is given where a barrier is too low for the theory, or from a molecule that the method binds by under 3kT. They haven't been checked against measurements, and aren't rates of growth or etching.", "tables": [{"of": "From the gas over the saddle. It's for a free site and an ideal gas at 1 Torr, and holds while adsorbed molecules mostly desorb again. None is given where they would mostly fill the site.", "rates": [{"celsius": 25, "log10_per_second": {"r²SCAN+rVV10": -6.6, "CCSD(T) on a cluster": -16.1, "HSE06-D3(BJ)": -10.2, "rev-vdW-DF2": -7.4, "RPBE": -18.3, "ωB97M-V on a cluster": -13.8}, "spread_in_decades": 9.5}, {"celsius": 250, "log10_per_second": {"r²SCAN+rVV10": -3.8, "CCSD(T) on a cluster": -9.2, "HSE06-D3(BJ)": -5.9, "rev-vdW-DF2": -4.2, "RPBE": -10.5, "ωB97M-V on a cluster": -7.9}, "spread_in_decades": 5.4}, {"celsius": 600, "log10_per_second": {"r²SCAN+rVV10": -2.1, "CCSD(T) on a cluster": -5.4, "HSE06-D3(BJ)": -3.4, "rev-vdW-DF2": -2.4, "RPBE": -6.1, "ωB97M-V on a cluster": -4.6}, "spread_in_decades": 3.3}]}, {"of": "From the adsorbed complex over the saddle. The molecule can desorb instead, so this doesn't rank gases by how readily they react.", "rates": [{"celsius": 25, "log10_per_second": {"r²SCAN+rVV10": -1.3, "CCSD(T) on a cluster": -9.5, "HSE06-D3(BJ)": -3.7, "rev-vdW-DF2": -1.0, "RPBE": null, "ωB97M-V on a cluster": -7.3}, "spread_in_decades": 8.5}, {"celsius": 250, "log10_per_second": {"r²SCAN+rVV10": 3.9, "CCSD(T) on a cluster": -0.8, "HSE06-D3(BJ)": 2.5, "rev-vdW-DF2": 4.1, "RPBE": null, "ωB97M-V on a cluster": 0.5}, "spread_in_decades": 4.9}, {"celsius": 600, "log10_per_second": {"r²SCAN+rVV10": 6.7, "CCSD(T) on a cluster": 3.9, "HSE06-D3(BJ)": 5.8, "rev-vdW-DF2": 6.8, "RPBE": null, "ωB97M-V on a cluster": 4.6}, "spread_in_decades": 2.9}]}, {"of": "Backwards from the path's end over the saddle.", "rates": [{"celsius": 25, "log10_per_second": {"r²SCAN+rVV10": -7.7, "CCSD(T) on a cluster": -10.0, "HSE06-D3(BJ)": -10.3, "rev-vdW-DF2": -7.8, "RPBE": -10.6, "ωB97M-V on a cluster": -9.5}, "spread_in_decades": 2.6}, {"celsius": 250, "log10_per_second": {"r²SCAN+rVV10": 0.9, "CCSD(T) on a cluster": -0.4, "HSE06-D3(BJ)": -0.6, "rev-vdW-DF2": 0.8, "RPBE": -0.8, "ωB97M-V on a cluster": -0.2}, "spread_in_decades": 1.5}, {"celsius": 600, "log10_per_second": {"r²SCAN+rVV10": 5.5, "CCSD(T) on a cluster": 4.7, "HSE06-D3(BJ)": 4.6, "rev-vdW-DF2": 5.4, "RPBE": 4.5, "ωB97M-V on a cluster": 4.9}, "spread_in_decades": 0.9}]}]}, "notes": ["Where two minima follow each other on the path, the saddle between them wasn't located. They can differ in conformation or in bonding."], "states": {"about": "All of these are r²SCAN+rVV10's, unless a key names another method. An atom's number is its place in the cell, and a bonded neighbour is any atom within about 1.3 times the sum of the covalent radii, which at a saddle can be a mere contact. Energies count from the surface before the step, with any arriving gas far away. An imaginary wavenumber is from DFT's curvature along a direction that the optimiser's model gave, so its size is roughly a lower limit. Stiff vibrations are the harmonic ones above 1300 cm⁻¹, of the atoms around the reacting bonds alone. A slab's gap and edges are those of the whole thin slab at its k-points, surface states and underside included, so they aren't the material's own. Where a molecule has no bound empty level, its LUMO is a state of its box. The dipole is the whole cell's, and is positive where its positive end is on top. Bader's charges are from VASP's smooth valence density, in basins that critic2 found, and in tests lay up to 0.23 e from those of our DFT code (about 6% of Si's, and 10% of H's). ", "in_order": [{"state": "the surface before the step", "is": "a minimum", "lengths_Å": {"Si81–O85": 1.59}, "bonded_neighbours_Å": {"Si81": "F111 1.57, F114 1.57, F112 1.57, O85 1.59", "O85": "Si81 1.59, Si61 1.62"}, "bader_charges_e": {"Si81": 3.28, "O85": -1.62}, "gap_eV": {"r²SCAN+rVV10": 6.63, "HSE06-D3(BJ)": 7.73}, "band_edges_from_the_vacuum_eV": {"r²SCAN+rVV10": {"highest_filled": -8.26, "lowest_empty": -1.62}, "HSE06-D3(BJ)": {"highest_filled": -9.2, "lowest_empty": -1.47}}, "dipole_e_Å": -0.17, "angles_deg": {"Si81–O85–Si61": 147}}, {"state": "the arriving gas", "is": "a molecule of CF₂", "bonded_neighbours_Å": {"C116": "F118 1.31, F117 1.31"}, "bader_charges_e": {"C116": 1.35}, "homo_lumo_gap_eV": {"r²SCAN+rVV10": 4.25, "HSE06-D3(BJ)": 5.7}}, {"state": "the adsorbed complex", "is": "a minimum off the path, the lowest that was found with the gas whole, which may lie at another site", "energy_eV": -0.41, "lengths_Å": {"C116–H101": 1.92, "C116–O106": 2.51}, "bonded_neighbours_Å": {"H101": "O97 0.98", "O106": "H109 0.97, Si83 1.63", "C116": "F118 1.30, F117 1.30"}, "bader_charges_e": {"H101": 0.7, "O106": -1.47, "C116": 1.36, "sum over the atoms from the gas": 0.02}, "gap_eV": {"r²SCAN+rVV10": 4.44, "HSE06-D3(BJ)": 5.85}, "dipole_e_Å": -0.06}, {"state": "the path's start", "is": "a minimum", "energy_eV": -0.17, "lengths_Å": {"Si81–C116": 2.77, "O85–C116": 3.03, "Si81–O85": 1.6}}, {"state": "intermediate 1", "is": "a minimum", "energy_eV": -0.21, "lengths_Å": {"Si81–C116": 2.15, "O85–C116": 2.55, "Si81–O85": 1.63}}, {"state": "the saddle", "is": "a saddle", "energy_eV": 0.31, "lengths_Å": {"Si81–C116": 1.88, "O85–C116": 1.72, "Si81–O85": 1.86}, "angles_deg": {"O85–Si81–C116": 55, "Si81–O85–C116": 63}, "imaginary_wavenumber_per_cm": 222, "stiff_vibrations_per_cm": [1344], "bonded_neighbours_Å": {"Si81": "F112 1.58, F114 1.59, F111 1.60, O85 1.86, C116 1.88", "O85": "Si61 1.68, Si81 1.86, C116 1.72", "C116": "F117 1.30, F118 1.31, O85 1.72, Si81 1.88"}, "bader_charges_e": {"Si81": 3.24, "O85": -1.38, "C116": 1.14, "sum over the atoms from the gas": -0.19}, "gap_eV": {"r²SCAN+rVV10": 6.15, "HSE06-D3(BJ)": 7.48}, "dipole_e_Å": -0.2}, {"state": "the path's end", "is": "a minimum", "energy_eV": -0.89, "lengths_Å": {"Si81–C116": 1.9, "O85–C116": 1.35, "Si81–O85": 2.79}, "bonded_neighbours_Å": {"Si81": "F114 1.56, F112 1.57, F111 1.58, C116 1.90", "O85": "C116 1.35, Si61 1.65", "C116": "O85 1.35, F118 1.37, F117 1.37, Si81 1.90"}, "bader_charges_e": {"Si81": 3.15, "O85": -1.4, "C116": 1.2, "sum over the atoms from the gas": -0.1}, "gap_eV": {"r²SCAN+rVV10": 6.61, "HSE06-D3(BJ)": 7.68}, "dipole_e_Å": -0.03}]}, "structures": {"about": "Positions in Å of the reacting groups and the atoms that hold them, with the vacuum along +z. The minima and saddles are r²SCAN+rVV10's. The slab is periodic in its plane, so two bonded atoms may be printed a cell apart.", "the path's start": "Si61 7.43 14.21 11.87; Si81 6.02 13.89 14.48; O85 6.40 13.58 12.96; F111 5.42 15.37 14.54; F112 7.25 14.02 15.46; F114 4.87 13.01 15.07; C116 7.09 11.37 14.91; F117 8.35 11.16 15.15; F118 6.46 10.34 15.39", "the saddle": "Si61 7.45 14.19 11.87; Si81 6.21 14.18 14.84; O85 6.50 13.57 13.10; F111 5.37 15.45 14.33; F112 7.57 14.84 15.29; F114 5.28 13.85 16.09; C116 6.75 12.44 14.38; F117 7.98 12.01 14.32; F118 5.92 11.46 14.18", "the path's end": "Si61 7.47 14.15 11.85; Si81 6.63 14.39 15.42; O85 6.46 13.31 12.85; F111 5.53 15.47 15.07; F112 8.02 15.12 15.40; F114 6.35 13.84 16.85; C116 6.60 12.98 14.15; F117 7.72 12.22 14.35; F118 5.53 12.16 14.46"}, "run_times": ["search for the lowest product with the learned potential PET-MAD and D3(BJ), 3 runs (113 to 118 atoms): 474 to 956 s each on 16 vCPUs (AMD EPYC).", "relaxations with the learned potential PET-MAD and D3(BJ) (115 atoms): 637 s on 8 vCPUs (AMD EPYC).", "search for the step's paths with the learned potential PET-MAD and D3(BJ) (118 atoms): 3,981 s on 16 vCPUs (AMD EPYC).", "starts for a second search with the learned potential PET-MAD and D3(BJ) (118 atoms): 486 s on 8 vCPUs (AMD EPYC).", "searches for saddles and their ends with a learned potential, and not DFT (118 atoms): 40 s on one shared H100.", "single points on a second search's paths with the learned potential PET-MAD and D3(BJ) (118 atoms): 52 s on 4 vCPUs (AMD EPYC).", "first guesses at the step's saddles with the learned potential PET-MAD and D3(BJ) (118 atoms): 671 s on 16 vCPUs (AMD EPYC).", "relaxations with a learned potential, and not DFT (118 atoms): 41 s on one shared H100.", "checks of the proposed structures with the learned potential PET-MAD and D3(BJ) (118 atoms): 13 s on 8 vCPUs (Intel Xeon).", "single points of a molecule or a capped cluster in HSE06-D3(BJ), ωB97M-V, r²SCAN+rVV10, in a triple-zeta basis, in PySCF, 5 runs (3 to 12 atoms): 28 to 99 s each on 8 vCPUs (AMD EPYC).", "CCSD(T) of a molecule or a capped cluster in a triple-zeta basis, with MP2 in a quadruple-zeta one, in PySCF, 2 runs (3 to 9 atoms): 13 to 97 s each on 8 vCPUs (AMD EPYC, Intel Xeon).", "CCSD(T) of a molecule or a capped cluster in a triple-zeta basis, with MP2 in a quadruple-zeta one, in PySCF, 3 runs (12 atoms): 388 to 670 s each on 16 vCPUs (AMD EPYC)."]}